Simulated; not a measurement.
{"formula": "C14H14O5", "space_group": "P-1", "property": "relaxed structure and formation energy", "method": {"name": "r²SCAN+rVV10", "program": "dft", "known_error": "On molecular and organic crystals with hydrogen in our tests, none with a Hubbard U, it put 14 formation energies 0.1 eV per atom below their measured enthalpies, and made volumes 5% too small, on average. Its competing phases and elements may have used any of our builds. Put on one zero, their energies agreed within 0.13 meV per atom in nine of ten, but about one magnetic run in fifty ended in another state."}, "notes": ["The hull is built from a list of measured and predicted phases of these elements, in the same method. Most of those were relaxed by a learned potential and then loosely by DFT, which in a few left the potential's cell as it was.", "The formation energy leaves out zero-point energy, which matters with so much hydrogen.", "The cohesive energy is relative to free atoms, and not to free molecules.", "An organic compound can lie far above the hull and still keep, since its bonds change only over high barriers.", "The groups are judged by their atoms' distances, and leave out bonds to metals.", "A label such as C1 counts that element's sites, in the structure's order.", "The formation energy is relative to graphite, H₂ molecules and O₂ molecules.", "Our list of phases has no other structure of this formula, so none was compared.", "In a crystal of molecules, the gap in r²SCAN+rVV10 was typically 35 to 45% narrower than by G₀W₀ in our tests."], "structure": {"cell": {"a": 6.847, "b": 9.345, "c": 9.947, "alpha": 64.51, "beta": 80.52, "gamma": 85.93}, "sites": [["C", "2i", -0.0055, 0.2563, 0.4876], ["C", "2i", 0.0577, 0.7348, 0.9166], ["C", "2i", 0.1134, 0.3917, 0.3569], ["C", "2i", 0.1245, 0.1122, 0.5605], ["C", "2i", 0.2196, 0.6391, 0.9159], ["C", "2i", 0.2628, 0.7851, 0.039], ["C", "2i", 0.2922, 0.4339, 0.4064], ["C", "2i", 0.3005, 0.8687, 0.1198], ["C", "2i", 0.3027, 0.1566, 0.6057], ["C", "2i", 0.3511, 0.6713, 0.9935], ["C", "2i", 0.3658, 0.2241, 0.8009], ["C", "2i", 0.4227, 0.2888, 0.4741], ["C", "2i", 0.4366, 0.986, 0.2573], ["C", "2i", 0.4539, 0.8698, 0.1929], ["H", "2i", 0.0191, 0.4959, 0.3105], ["H", "2i", 0.074, 0.7034, 0.4272], ["H", "2i", 0.0798, 0.2478, 0.1279], ["H", "2i", 0.0414, 0.0198, 0.6596], ["H", "2i", 0.1258, 0.7796, 0.5514], ["H", "2i", 0.1671, 0.3555, 0.2662], ["H", "2i", 0.1814, 0.0632, 0.4799], ["H", "2i", 0.1817, 0.9509, 0.1245], ["H", "2i", 0.2382, 0.5556, 0.8662], ["H", "2i", 0.2423, 0.4801, 0.4905], ["H", "2i", 0.38, 0.5265, 0.3109], ["H", "2i", 0.4506, 0.6819, 0.4882], ["H", "2i", 0.4956, 0.6225, 0.0145], ["H", "2i", 0.48, 0.2429, 0.3908], ["O", "2i", 0.0805, 0.8234, 0.9879], ["O", "2i", 0.2313, 0.2061, 0.7231], ["O", "2i", 0.3083, 0.0866, 0.2392], ["O", "2i", 0.324, 0.3108, 0.8638], ["O", "2i", 0.4208, 0.016, 0.6629]], "relaxed_in": "r²SCAN+rVV10", "before_relaxation": {"source": "a measured one from the Crystallography Open Database", "space_group": "P-1", "cell": {"a": 7.063, "b": 9.51, "c": 10.183, "alpha": 64.91, "beta": 82.38, "gamma": 84.76}, "sites": [["C", "2i", 0.0146, 0.2591, 0.486], ["C", "2i", 0.0637, 0.7284, 0.9246], ["C", "2i", 0.1229, 0.3835, 0.3614], ["C", "2i", 0.1406, 0.1156, 0.5617], ["C", "2i", 0.2243, 0.6442, 0.9174], ["C", "2i", 0.2639, 0.7852, 0.0395], ["C", "2i", 0.2938, 0.4262, 0.4069], ["C", "2i", 0.3, 0.8676, 0.1195], ["C", "2i", 0.314, 0.1594, 0.6059], ["C", "2i", 0.3521, 0.6787, 0.9913], ["C", "2i", 0.3752, 0.2244, 0.7997], ["C", "2i", 0.4245, 0.2841, 0.479], ["C", "2i", 0.4265, 0.9822, 0.2561], ["C", "2i", 0.4481, 0.8713, 0.1897], ["H", "2i", 0.0392, 0.4749, 0.3213], ["H", "2i", 0.0407, 0.7005, 0.444], ["H", "2i", 0.0473, 0.2746, 0.114], ["H", "2i", 0.0682, 0.0423, 0.6475], ["H", "2i", 0.0893, 0.7702, 0.5496], ["H", "2i", 0.1639, 0.348, 0.2854], ["H", "2i", 0.1809, 0.0657, 0.4965], ["H", "2i", 0.1988, 0.9351, 0.1257], ["H", "2i", 0.2459, 0.5765, 0.8723], ["H", "2i", 0.2522, 0.4728, 0.4746], ["H", "2i", 0.3644, 0.5024, 0.3221], ["H", "2i", 0.4705, 0.6863, 0.4867], ["H", "2i", 0.4759, 0.6369, 0.0055], ["H", "2i", 0.4776, 0.244, 0.4082], ["O", "2i", 0.0829, 0.8169, 0.994], ["O", "2i", 0.2465, 0.211, 0.7177], ["O", "2i", 0.2996, 0.079, 0.24], ["O", "2i", 0.3325, 0.3065, 0.8632], ["O", "2i", 0.4317, 0.0198, 0.6637]]}}, "values": {"formation_energy_eV_per_atom": -0.31, "energy_above_hull_meV_per_atom": 214, "cohesive_energy_eV_per_atom": 5.0, "band_gap_eV": 2.24, "gap_is_direct": true, "least_direct_gap_eV": 2.24, "density_g_per_cm3": 1.54, "volume_Å3_per_atom": 8.59, "magnetic_order": "none", "covalent_groups_of_non_metals_per_formula_unit": {"C14H14O5": 1}, "dimensions_of_bonding": 0, "is_polar": false, "nearest_neighbours_Å": {"C–H": 1.07, "C–O": 1.21, "C–C": 1.37}, "neighbours": {"C1, C3, C4, C7 and C12": "2 H at 1.09 to 1.10 Å (107 to 109° apart) and 2 C at 1.51 to 1.53 Å (C–C–C 110 to 112°)", "C2": "1 H at 1.08 Å, 1 O at 1.33 Å and 1 C at 1.37 Å (O–C–C 111°)", "C5, C8 and C10": "1 H at 1.07 to 1.09 Å and 2 C at 1.37 to 1.40 Å (C–C–C 106 to 134°)", "C6": "2 C at 1.39 and 1.40 Å and 1 O at 1.39 Å", "C9": "2 O at 1.44 Å and 2 C at 1.51 and 1.52 Å", "C11 and C13": "2 O at 1.21 to 1.36 Å and 1 C at 1.46 to 1.47 Å", "C14": "3 C (1 at 1.38, 1 at 1.46 and 1 at 1.47 Å)", "H1, H2, H3, H4, H5, H6, H7, H8, H9, H10, H11, H12, H13 and H14": "1 C at 1.07 to 1.10 Å", "O1, O2 and O5": "2 C at 1.33 to 1.44 Å (108 to 118° apart)", "O3 and O4": "1 C at 1.21 to 1.22 Å"}, "lowest_mixture_of_other_formulas": [{"formula": "H2O", "space_group": "R-3", "share_of_atoms": 0.455, "formation_energy_eV_per_atom": -1.067, "structure_is_from": "the Materials Project"}, {"formula": "C", "share_of_atoms": 0.394}, {"formula": "CH4", "space_group": "I-43m", "share_of_atoms": 0.151, "formation_energy_eV_per_atom": -0.258, "structure_is_from": "the Materials Project"}], "energy_above_that_mixture_meV_per_atom": 214}, "measured": ["Measured at an unlisted temperature: a = 7.063 Å, b = 9.510 Å, c = 10.183 Å, α = 64.91°, β = 82.38° and γ = 84.76° (Zeng and Jian, Acta Crystallographica E, 2009; COD 2222795). The relaxed volume is 7.6% smaller. In the measured cell, the relaxed fractional coordinates put every atom but H within 0.15 Å of its measured place, and every H within 0.33 Å. A measured place of H is often rough, above all where it was found with X-rays, which hardly see H and put it too near the atom that it is bonded to."], "notes_on_the_results": {"notes": ["DFT reaches this structure both by itself and after a learned potential has taken the relaxation's first steps. No distortion of lower symmetry was looked for, except any that an order of spins or orbitals brings, so the crystal may be unstable against one.", "Its volume ends 8% smaller than in the measured structure from which it began. The calculation leaves out thermal and zero-point expansion.", "The strongest bonds, judged by their lengths, form separate C₁₄H₁₄O₅ groups, and the shortest contact between those is H–O at 2.18 Å. Between atoms other than H it is O–O at 3.00 Å.", "No moments survive from a start with parallel spins.", "The band gap is direct, at the zone-boundary point k = (0.5, 0, 0.5). The valence bands are as high at the zone-boundary point k = (0.5, 0, 0), to within 0.01 eV. Here k is in the reciprocal axes of the conventional cell."]}, "run_times": {"relaxation_and_ground_state": ["The learned potential PET-MAD, first guess at the structure, which DFT may not use (66 atoms): 82 s on 4 vCPUs (AMD EPYC).", "r²SCAN+rVV10 single point, 2 runs (66 atoms, 24 k-points, spin-polarised): 26 to 68 s each on 16 vCPUs.", "r²SCAN+rVV10 relaxation, 4 runs (66 atoms): from 11 s (24 k-points, 2 steps) to 44 s (24 k-points, 14 steps) on 16 vCPUs, summing to 1.8 min.", "r²SCAN+rVV10 single point with band energies, 3 runs (66 atoms, 24 k-points): from 13 s (bands at 15 k-points) to 19 s (bands at 76 k-points) on 16 vCPUs (AMD EPYC), summing to 49 s.", "Together these used 72 vCPU-minutes."]}}